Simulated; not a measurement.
{"formula": "C20H13ClO2S", "space_group": "P-1", "property": "refractive index and optical absorption", "method": {"name": "r²SCAN+rVV10 by independent particles, moved to HSE06's gap, without excitons, local fields, phonons or spin–orbit coupling", "program": "dft", "known_error": "In our tests on three crystals of molecules or rare-gas atoms the refractive index was 6 to 9% too high, partly because their relaxed cells are denser than the measured ones."}, "notes": ["Local fields, which are strong in a molecule or a molecular ion, would lower the index most along its bonds, and can halve the birefringence, though they hardly changed a carbonate's.", "The onsets rest on HSE06's gap, which is too narrow in such crystals, and leave out excitons, which lower a real edge and so take back much of that error, or reverse it. In our two tests, that gap lay 0.3 and 0.4 eV above the measured edge of absorption.", "Coordinates of k are in the reciprocal axes of the conventional cell.", "The remaining notes are on the crystal's structure and ground state.", "In a crystal of molecules, the gap in r²SCAN+rVV10 was typically 35 to 45% narrower than by G₀W₀ in our tests."], "values": {"refractive_index_at_long_wavelengths": 1.91, "electronic_permittivity": 3.66, "refractive_index_at_589_nm": 2.01, "refractive_index_at_589_nm_by_polarisation": {"at 36° from a": 1.73, "at 26° from b": 1.91, "at 42° from c": 2.34}, "birefringence_at_long_wavelengths": 0.472, "birefringence_at_589_nm": 0.604, "abbe_number": 11, "onset_of_direct_absorption_at_1_per_μm_eV": 3.42, "onset_above_band_gap_eV": 0.06, "onset_of_direct_absorption_at_10_per_μm_eV": 3.44, "direct_absorption_at_589_nm_per_μm": 0, "efficiency_of_an_ideal_solar_cell_0.5_μm_thick_by_direct_absorption_percent": 1.6}, "structure": {"cell": {"a": 8.154, "b": 9.145, "c": 11.118, "alpha": 74.53, "beta": 84.31, "gamma": 70.95}, "sites": [["C", "2i", -0.009, 0.4919, 0.1948], ["C", "2i", 0.0268, 0.0554, 0.6896], ["C", "2i", 0.0575, 0.4301, 0.7099], ["C", "2i", 0.0737, 0.805, 0.2804], ["C", "2i", 0.1375, 0.5326, 0.8636], ["C", "2i", 0.1087, 0.0161, 0.1338], ["C", "2i", 0.1476, 0.0171, 0.5894], ["C", "2i", 0.162, 0.1347, 0.4822], ["C", "2i", 0.1617, 0.8488, 0.1649], ["C", "2i", 0.17, 0.1069, 0.0306], ["C", "2i", 0.229, 0.3815, 0.6686], ["C", "2i", 0.2522, 0.8587, 0.5984], ["C", "2i", 0.2793, 0.0955, 0.3882], ["C", "2i", 0.3098, 0.481, 0.8257], ["C", "2i", 0.2785, 0.7666, 0.0862], ["C", "2i", 0.2887, 0.0249, 0.954], ["C", "2i", 0.3558, 0.407, 0.7275], ["C", "2i", 0.3394, 0.8581, 0.9824], ["C", "2i", 0.3697, 0.8202, 0.5039], ["C", "2i", 0.3842, 0.9387, 0.3985], ["H", "2i", 0.0793, 0.2571, 0.4707], ["H", "2i", 0.1039, 0.5934, 0.9382], ["H", "2i", 0.1268, 0.4511, 0.1682], ["H", "2i", 0.1304, 0.2359, 1.0097], ["H", "2i", 0.2628, 0.3251, 0.5913], ["H", "2i", 0.2418, 0.7664, 0.6801], ["H", "2i", 0.289, 0.1886, 0.3068], ["H", "2i", 0.3211, 0.6378, 0.1067], ["H", "2i", 0.3427, 0.0899, 0.8726], ["H", "2i", 0.4078, 0.5028, 0.8707], ["H", "2i", 0.4517, 0.6973, 0.5148], ["H", "2i", 0.477, 0.91, 0.3247], ["H", "2i", 0.49, 0.373, 0.6962], ["O", "2i", -0.0072, 0.0733, 0.22], ["O", "2i", 0.2772, 0.5069, 0.3295], ["S", "2i", 0.1042, 0.605, 0.3674], ["Cl", "2i", 0.5119, 0.2375, 0.1175]], "relaxed_in": "r²SCAN+rVV10", "starting_structure": "a measured one from the Crystallography Open Database"}, "ground_state": {"method": "r²SCAN+rVV10", "program": "dft", "energy_above_hull_meV_per_atom": 246, "magnetic_order": "none"}, "notes_on_the_results": {"notes": ["Every transition is moved up by 0.66 eV, which makes the least direct gap 3.42 eV, as in HSE06. The band gap in HSE06 is 3.36 eV, and without phonons nothing is absorbed between the two.", "The transition across r²SCAN+rVV10's least direct gap, at a point near k = (0.32, 0.02, −0.03), is weak: its Kane energy 2|p|²/m is 0.29 eV, as a mean over polarisations. The first transition at that point whose mean Kane energy is 1 eV or more lies 0.16 eV higher. But absorption is strong just above that gap, so the transition across the least direct gap doesn't describe the edge.", "Some polarisation reaches 1 per μm at 3.42 eV, and at 4.09 eV all of them do, a spread of 0.67 eV. The first polarisation lies at 42° from c and the last at 41° from a, 63° apart.", "Up to 10 eV, the mean ε₂, smoothed by 0.1 eV, has peaks of 4.6 at 3.6 eV, 2.0 at 4.2 eV, 5.9 at 5.9 eV and 1.3 at 7.6 eV.", "The remaining notes are on the crystal's structure and ground state.", "Its volume ends 6% smaller than in the measured structure from which it began. The calculation leaves out thermal and zero-point expansion."]}, "run_times": {"this_property": ["HSE06 single point with band energies (74 atoms, 12 k-points, bands at 9 k-points): 99 s on 32 vCPUs (Intel Xeon).", "r²SCAN+rVV10 single point with independent-particle optics (74 atoms, 24 k-points, 12-point k-mesh for the optics, 299 bands, k·p interpolation between the k-points): 44 s on 16 vCPUs (AMD EPYC).", "r²SCAN+rVV10 single point with independent-particle optics (74 atoms, 24 k-points, 1 k-point for the optics, 104 empty bands): 89 s on 16 vCPUs (Intel Xeon).", "Together these used 88 vCPU-minutes."]}}